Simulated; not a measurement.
{"series": "The Mo adatom on Mo3Si (A15)", "what_changes": "the face", "about": "These values are gathered from the members' own records, and the series may have further members that aren't given here. A pair of members is compared in the methods that have both. The methods disagree on it if two put it in opposite orders, each by more than any stated margin, and it's otherwise too close to tell if one is within that margin. Signs are counted likewise. A percentage is null where the mean size is within the margin. Agreement between methods doesn't show that they're right.", "quantities": [{"quantity": "its migration barrier in the easiest direction, in eV", "methods_and_checks": ["Plane-wave DFT, on the structures of each member's meta-GGA, which began from a learned potential's search. PBEsol and RPBE are single points. A migration barrier is the highest saddle of the lowest route found on which the defect advances without end, over the lowest form that has the same atoms, which needn't lie on that route. The faces are bare and relaxed, and are ideal cuts unless a note says otherwise. A plane's energy here is the mean of an ideal cut's two sides, so a single face of another plane can be lower. This method missed its lab check. The main method differed from 11 measured barriers of a metal's own adatom, on faces of Al, Cu, Ir, Rh and W, by 22% on average (9 too high), and gave no value for 1 more. Our limit for passing is 20%. Vacancies, formation energies and compounds' faces are unchecked."], "members": [{"member": "(100)", "note": "Its cell has 128 sites.", "r²SCAN": 1.71, "PBEsol": 1.83, "RPBE": 1.53}, {"member": "(110)"}, {"member": "(111)"}, {"member": "(210)"}, {"member": "(211)", "note": "Its cell has 80 sites. From the route's own lowest form its barrier is 0.78 eV in r²SCAN. In r²SCAN the Si adatom on (211) forms for under 0.15 eV, so in equilibrium this face wouldn't stay as it was cut.", "r²SCAN": 1.45, "PBEsol": 1.55, "RPBE": 1.28}]}, {"quantity": "its activation energy in the easiest direction, with its effective formation from the bulk at the exact composition, in eV", "methods_and_checks": ["Plane-wave DFT, on the structures of each member's meta-GGA, which began from a learned potential's search. PBEsol and RPBE are single points. A migration barrier is the highest saddle of the lowest route found on which the defect advances without end, over the lowest form that has the same atoms, which needn't lie on that route. The faces are bare and relaxed, and are ideal cuts unless a note says otherwise. A plane's energy here is the mean of an ideal cut's two sides, so a single face of another plane can be lower. This method missed its lab check. The main method differed from 11 measured barriers of a metal's own adatom, on faces of Al, Cu, Ir, Rh and W, by 22% on average (9 too high), and gave no value for 1 more. Our limit for passing is 20%. Vacancies, formation energies and compounds' faces are unchecked."], "members": [{"member": "(100)", "note": "Its cell has 128 sites.", "r²SCAN": 3.06, "PBEsol": 3.2, "RPBE": 2.8}, {"member": "(110)"}, {"member": "(111)"}, {"member": "(210)"}, {"member": "(211)", "note": "Its cell has 80 sites. From the route's own lowest form its barrier is 0.78 eV in r²SCAN. In r²SCAN the Si adatom on (211) forms for under 0.15 eV, so in equilibrium this face wouldn't stay as it was cut.", "r²SCAN": 2.32, "PBEsol": 2.36, "RPBE": 2.06}]}]}